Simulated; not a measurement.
{"formula": "Ta2Nb2Rh", "space_group": "I4/mmm", "property": "electric field gradients and quadrupole couplings", "method": {"name": "r²SCAN", "program": "dft", "known_error": "In our tests on 74 crystals, 83 quadrupole couplings of various elements lay typically 10% from the measured ones, and within 25% four times in five, though small ones can be far off."}, "notes": ["The gradients are for atoms at rest. Vzz is the tensor's principal value of largest size. A coupling is the size of eQVzz/h, for the isotope's tabulated quadrupole moment Q (Stone, IAEA, INDC(NDS)-0833, 2021).", "Spin–orbit coupling is left out, which can move the gradients at and beside Ta. In our tests it moved some heavy elements' by next to nothing, and Bi's in Bi₂Se₃ by over half."], "caution": "Some of these results are doubtful; see the notes after them.", "structure": {"cell": {"a": 3.256, "c": 16.116}, "sites": [["Ta", "4e", 0, 0, 0.4033], ["Nb", "4e", 0, 0, 0.2003], ["Rh", "2a", 0, 0, 0]], "relaxed_in": "r²SCAN", "starting_structure": "a calculated one from the Alexandria database"}, "values": {"sites": {"Ta": {"Vzz_1e21_V_per_m2": 2.97, "asymmetry": 0.0, "isotope": "181Ta", "quadrupole_coupling_size_MHz": 227, "highest_NQR_line_MHz": 48.7}, "Nb": {"Vzz_1e21_V_per_m2": 4.36, "asymmetry": 0.0, "Vzz_axis": "along c", "isotope": "93Nb", "quadrupole_coupling_size_MHz": 33.8, "highest_NQR_line_MHz": 5.63}, "Rh": {"Vzz_1e21_V_per_m2": -11.4, "asymmetry": 0.0}}}, "ground_state": {"method": "r²SCAN", "program": "dft", "energy_above_hull_meV_per_atom": 35, "magnetic_order": "none"}, "notes_on_the_results": {"notes": ["By Löwdin's projections, Nb's d orbitals hold 4.44 electrons, and dxy + dx²−y² − (dxz + dyz)/2 − dz² is +0.04, with z along the axis of Vzz. These counts move charge from anions to cations, so they compare only between sites with like neighbours, and to about 0.03 electron. A positive imbalance makes Vzz more positive, but uneven p orbitals, which aren't counted, often outweigh it.", "At Ta and Rh, a coarser mesh of k-points may change the gradient by up to a quarter, or by 0.04 × 10²¹ V/m² where it is small."]}, "run_times": {"this_property": ["r²SCAN single point with electric field gradients (5 atoms, 5,400 k-points): 10 s on 16 vCPUs (AMD EPYC).", "r²SCAN single point with electric field gradients (5 atoms, 2,304 k-points): 11 s on 4 vCPUs (AMD EPYC).", "r²SCAN single point (5 atoms, 1,125 k-points): 11 s on 4 vCPUs (AMD EPYC).", "Together these used 4.1 vCPU-minutes."]}}